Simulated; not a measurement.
{"formula": "FeRuRh2", "space_group": "P4/mmm", "property": "optical response and colour of a metal", "method": {"name": "r²SCAN", "program": "dft", "known_error": "In our tests on 21 metals, its reflectance near 633 nm missed the measured one by 4 percentage points in the median, but by 19 to 28 in copper, TiN and AuAl₂, and in an earlier test by 38 in VN."}, "notes": ["The spectrum is that of independent particles, without local fields or spin–orbit coupling. The free electrons' damping isn't calculated, but taken as 0.1 eV. The transitions between bands are smeared by 0.1 eV, and their lifetimes, which would smooth peaks and dips, are left out.", "A reflectance is a flat surface's at normal incidence, and the colour is that of its mirror reflection in daylight. They and ε are means over polarisations. The film is free-standing and has that mean ε, and the sunlight is AM1.5G. The sphere is far smaller than the wavelength, and a value for a range is a mean over photon energy.", "These are the figures of the magnetic order that is given, and can change much with that order. The plasma energy and colour can be far off if the moments are false.", "The lowest plasmon is taken as the first energy at which ε₁ rises through zero with an ε₂ under 2, or under 5 if that zero is sharp. The strongest peak of energy loss can lie far higher. Over 8 eV ε₁ often grazes zero, so the plasmon can be many eV wide, and another zero could have counted. Its energy hasn't been tested against measurement.", "The remaining notes are on the crystal's structure and ground state.", "r²SCAN puts the magnetic metals Cr, Fe and Co too low in energy beside many of their compounds, so one that has been made can seem unstable, most of all where that element is among its competing phases.", "r²SCAN can give a metal moments that are too large, or that the real one lacks, and can choose the wrong order."], "caution": "The crystal's structure or ground state is in some doubt; see the notes after the results.", "values": {"unscreened_plasma_energy_of_free_electrons_eV": 5.14, "least_unscreened_plasma_energy_over_polarisations_eV": 2.86, "polarisation_of_plasmon_and_onset": "across c", "lowest_plasmon_eV": 9.17, "interband_onset_eV": null, "reflectance_percent": {"450 nm": 74, "550 nm": 75, "633 nm": 76, "650 nm": 76}, "permittivity_at_633_nm": {"ε1": -26, "ε2": 45}, "interband_ε2": {"0.5 eV": 113, "0.75 eV": 111, "1 eV": 103, "1.25 eV": 91, "1.5 eV": 65, "2 eV": 43, "3 eV": 19, "5 eV": 5.1}, "plasmonic_quality_−ε1/ε2_at_633_nm": 0.58, "colour_CIELAB": {"L*": 89, "a*": 0, "b*": 1, "C*": 1}, "sunlight_absorbed_by_an_opaque_piece_percent": 24, "daylight_through_a_10_nm_film_percent": 8, "width_of_hyperbolic_range_eV": 0.0, "absorption_of_a_small_sphere_in_water_um2_per_um3": {"400 to 700 nm": 6.5, "700 to 1350 nm": 1.8}, "mean_interband_ε2_from_800_to_2500_nm": 97}, "structure": {"cell": {"a": 2.697, "c": 7.34}, "sites": [["Fe", "1a", 0, 0, 0], ["Ru", "1b", 0, 0, 0.5], ["Rh", "2h", 0.5, 0.5, 0.2439]], "relaxed_in": "r²SCAN", "starting_structure": "a calculated one from the Alexandria database"}, "ground_state": {"method": "r²SCAN", "program": "dft", "energy_above_hull_meV_per_atom": 96, "magnetic_order": "antiferromagnetic"}, "notes_on_the_results": {"notes": ["The free electrons' plasma energy is 5.14 eV (6.0 across c and 2.9 along c). The plasmon is given for light polarised across c, where the crystal conducts best. With the transitions between bands, the lowest plasmon lies at 9.17 eV, where that polarisation's ε₁ rises through zero and ε₂, with the free electrons' part, is 1.6.", "For light polarised across c, the ε₂ of the transitions between bands is already over 1 at 0.3 eV, the lowest energy that is looked at, so no onset is given. A clear window, in which it stays under 1 just above the plasmon, is looked for only where the plasmon lies under 5 eV.", "The absorption of a small sphere of it in water has no strong, clear peak between 0.5 and 5 eV, but rises to 69 μm² per μm³ by 5 eV. The sphere's plasmon needs ε₁ near −3.5 and a small ε₂.", "From 0.3 eV, the lowest energy that is looked at, to 1.17 eV, ε₁ is negative for one polarisation and positive for another. But to count as hyperbolic it has to be larger in size than ε₂ in both, and no such range is 0.05 eV wide. Within that stretch it comes nearest at 0.50 eV, where ε is −97 + 145i across c and 73 + 109i along c.", "The remaining notes are on the crystal's structure and ground state.", "Against the structure on which the magnetic orders were first compared, the lowest one's relaxation strains the crystal by up to 1.6% and shifts atoms by up to 0.04 Å."]}, "run_times": {"this_property": ["r²SCAN single point with independent-particle optics (8 atoms, 800 k-points, 400-point k-mesh for the optics, 143 bands, k·p interpolation between the k-points, spin-polarised): 2.9 min on 4 vCPUs (AMD EPYC)."]}}